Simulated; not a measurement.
{"formula": "C16H16CuN4O8", "space_group": "P-1", "property": "orbital make-up of the electronic states", "method": {"name": "r²SCAN+rVV10, with Löwdin's projections of the states", "program": "our DFT code", "known_error": "In our tests on 61 crystals, our DFT code and VASP agreed within 0.05 eV on a centre and 1 point on a share nine times in ten, but another choice of orbitals often changes a share by 10 to 60% of itself, and typically moves a centre by 0.1 eV, or by 0.3 for an early metal's d and 0.7 for a metal's p."}, "notes": ["Our DFT code projects the states on free atoms' orbitals, made orthogonal by Löwdin's method, and our own script averages over energy, so counts and shares are approximate.", "A shell's centre is the mean energy of the middle 80% of its filled states, over all its element's atoms, and its marks are the means around their 10% and 90% points. Its count includes its share of the bonds, so a formally empty shell has one too.", "Energies are from the valence-band top, and states are counted down to −12 eV. A shell may have gaps between its marks, so its centre is a mean and needn't be a level. Weight in a distant band can pull a mark far out, and the centre too.", "The shares of the highest filled and the lowest empty state are means over any states that are degenerate with them. Those within 0.3 eV can differ, since a flatter band nearby can outweigh that state.", "The rest of the states lies in shells that aren't named, such as most elements' outer s, or in no orbital, as between the atoms. Most metals' empty p shells aren't projected on, so their neighbours' counts and shares take in part of that weight.", "The remaining notes are on the crystal's structure and ground state.", "r²SCAN binds monovalent Cu in oxides too weakly against divalent Cu and the metal, by about 0.1 eV for each Cu atom in our test against measurement. So it makes Cu₂O unstable against CuO and Cu, though the real one is stable.", "Without a U, the gap in r²SCAN+rVV10 of a compound with moments on an open d shell can be several times too narrow.", "r²SCAN+rVV10 can choose the wrong magnetic order, or give one to a crystal that really has none."], "caution": "Some of these results are doubtful; see the notes after them.", "values": {"filled_shells": {"N 2p": {"electrons_per_atom": 3.6, "centre_eV": -6.39, "lower_mark_eV": -10.6, "upper_mark_eV": -2.6}, "H 1s": {"electrons_per_atom": 0.5, "centre_eV": -7.58, "lower_mark_eV": -10.4, "upper_mark_eV": -4.7}, "Cu 3d": {"electrons_per_atom": 9.2, "centre_eV": -2.82, "lower_mark_eV": -5.3, "upper_mark_eV": -1.2}, "C 2p": {"electrons_per_atom": 2.4, "centre_eV": -6.19, "lower_mark_eV": -9.6, "upper_mark_eV": -2.7}, "O 2p": {"electrons_per_atom": 4.8, "centre_eV": -4.57, "lower_mark_eV": -8.4, "upper_mark_eV": -1.5}}, "shares_within_0.3_eV_of_the_valence_band_top_percent": {"O 2p": 68, "C 2p": 24, "H 1s": 2, "Cu 3d": 1, "N 2p": 1, "the rest": 3}, "shares_within_0.3_eV_of_the_conduction_band_bottom_percent": {"Cu 3d": 63, "O 2p": 13, "N 2p": 12, "C 2p": 3, "H 1s": 1, "the rest": 8}, "shares_of_the_highest_filled_state_percent": {"O 2p": 70, "C 2p": 24, "H 1s": 1, "Cu 3d": 1, "N 2p": 1, "the rest": 3}, "shares_of_the_lowest_empty_state_percent": {"Cu 3d": 63, "O 2p": 13, "N 2p": 11, "C 2p": 3, "H 1s": 1, "the rest": 9}, "other_spins_edge_below_the_valence_band_top_eV": 0.0, "other_spins_edge_above_the_conduction_band_bottom_eV": 0.38, "top_and_bottom_have_opposite_spins": false}, "structure": {"cell": {"a": 6.96, "b": 7.641, "c": 8.053, "alpha": 108.88, "beta": 90.78, "gamma": 93.39}, "sites": [["N", "2i", 0.0534, 0.1751, 0.8724], ["N", "2i", 0.3349, 0.46, 0.246], ["H", "2i", -0.0027, 0.2673, 0.4963], ["H", "2i", 0.0996, 0.9656, 0.3558], ["H", "2i", 0.2118, 0.5469, 0.6658], ["H", "2i", 0.3159, 0.5813, 0.9693], ["H", "2i", 0.3699, 0.8389, 0.8163], ["H", "2i", 0.3758, 0.4534, 0.3648], ["H", "2i", 0.385, 0.879, 0.023], ["H", "2i", 0.3776, 0.5793, 0.2187], ["Cu", "1a", 0, 0, 0], ["C", "2i", 0.0059, 0.8436, 0.2906], ["C", "2i", 0.0482, 0.287, 0.6293], ["C", "2i", 0.1672, 0.3243, 0.9639], ["C", "2i", 0.1663, 0.4412, 0.7228], ["C", "2i", 0.2186, 0.3249, 0.1439], ["C", "2i", 0.2265, 0.4605, 0.8934], ["C", "2i", 0.47, 0.8874, 0.544], ["C", "2i", 0.4786, 0.9131, 0.3707], ["O", "2i", 0.1477, 0.1949, 0.193], ["O", "2i", 0.3025, 0.8856, 0.9267], ["O", "2i", 0.433, 0.7515, 0.5952], ["O", "2i", 0.4496, 0.8069, 0.2162]], "relaxed_in": "r²SCAN+rVV10", "starting_structure": "a measured one from the Crystallography Open Database"}, "ground_state": {"method": "r²SCAN+rVV10", "program": "our DFT code", "energy_above_hull_meV_per_atom": 219, "magnetic_order": "ferromagnetic", "kind_of_order_is_decided_in_this_method": false}, "notes_on_the_results": {"notes": ["What a shell has below the lowest energy that is counted, as in the 2s bands of N, O and F, is left out, so its count can be short. That limit may run through a band here, so the marks and centres of N 2p and H 1s may depend on it.", "The remaining notes are on the crystal's structure and ground state.", "The magnetic order is undecided, since the lowest states are too close to rank with confidence."]}, "run_times": {"this_property": ["Our DFT code, r²SCAN+rVV10 single point with density of states (45 atoms, 80 k-points, 8×8×8 k-mesh for the density of states, spin-polarised): 5.1 min on 16 vCPUs (Intel Xeon)."]}}